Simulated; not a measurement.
{"formula": "Cr3NiP4", "space_group": "Pm", "property": "magnetic ground state among collinear orders", "method": {"name": "r²SCAN", "program": "dft", "known_error": "On metals of V to Ni other than oxides and halides in our tests, it told rightly whether a magnet has a net moment or is an antiferromagnet in 82 of 96, made strong magnets' net moments 14% too large on average, and gave moments to 13 of 22 that have no magnetic order. Its competing phases and elements may have used any of our builds. Put on one zero, their energies agreed within 0.13 meV per atom in nine of ten, but about one magnetic run in fifty ended in another state."}, "notes": ["The moments are spins alone, and a site's is that within a sphere whose radius is about 0.4 of its atom's shortest bond.", "A label such as Cr1 counts that element's sites, in the structure's order.", "r²SCAN puts the magnetic metals Cr, Fe and Co too low in energy beside many of their compounds, so one that has been made can seem unstable, most of all where that element is among its competing phases.", "Plain r²SCAN's moments in the antiferromagnetic metals that we tested were about right where the measured ones are large, but 1 to 2 μB too high where those are about 2 μB or less. Plain r²SCAN also gives moments, small or large, to many metals that have no magnetic order."], "caution": "Some of these results are doubtful; see the notes after them.", "structure": {"cell": {"a": 5.313, "b": 3.183, "c": 5.991, "beta": 90.4}, "sites": [["Cr", "1a", 0, 0, 0], ["Cr", "1a", 0.4956, 0, 0.9127], ["Cr", "1b", 0.0069, 0.5, 0.4043], ["Ni", "1b", 0.502, 0.5, 0.5016], ["P", "1a", 0.3104, 0, 0.2708], ["P", "1a", 0.8023, 0, 0.6329], ["P", "1b", 0.189, 0.5, 0.7671], ["P", "1b", 0.7014, 0.5, 0.1341]], "relaxed_in": "r²SCAN", "starting_structure": "a calculated one from the Materials Project"}, "values": {"magnetic_order": "antiferromagnetic", "kind_of_order_is_decided_in_this_method": true, "net_moment_μB_per_formula_unit": 0.0, "site_moments_μB": {"Cr1": [1.51, -1.51], "Cr2": [1.87, -1.87], "Cr3": [1.63, -1.63], "Ni": [0.11, -0.11], "P1": [0.05, -0.05], "P2": [0.04, -0.04], "P4": [0.04, -0.04]}, "list_of_orders": [{"order": "the ground state's order (spins opposed in none of the Cr1–Cr2 pairs at 2.69 Å, none at 2.73 Å and half of the Cr1–Cr3 pairs at 2.90 Å)", "energy_meV_per_magnetic_atom": -50}, {"order": "spins opposed in none of the Cr1–Cr2 pairs at 2.69 Å, all at 2.73 Å and half of the Cr1–Cr3 pairs at 2.90 Å", "energy_meV_per_magnetic_atom": -30}, {"order": "spins opposed in all of the Cr1–Cr2 pairs at 2.69 Å, none at 2.73 Å and half of the Cr1–Cr3 pairs at 2.90 Å", "energy_meV_per_magnetic_atom": -27}, {"order": "parallel spins", "energy_meV_per_magnetic_atom": 0}]}, "ground_state": {"method": "r²SCAN", "program": "dft", "energy_above_hull_meV_per_atom": 54}, "notes_on_the_results": {"notes": ["By their coarse meshes of k-points, the list's energies can be several meV off.", "Spins are parallel out to 2.73 Å, and opposed in half of the Cr1–Cr3 pairs at 2.90 Å and in all of the Cr1–Cr1 pairs at 3.18 Å. The spins form (010) layers 1.6 Å apart, two up and two down.", "This is the lowest state found from 37 collinear starts. The list's distances and energies, per Cr, are from rougher runs with fewer k-points, on one structure close to the final one. With the two compared states relaxed and with the full k-points, this state lies 34 meV per Cr below parallel spins. The list leaves out further states, from +2.4 up.", "In its magnetic order, a distortion strains the crystal by up to 0.4% and shifts atoms by up to 0.03 Å, which is averaged out in the structure that is given."]}}